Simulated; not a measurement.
{"formula": "InI", "space_group": "Cmcm", "property": "the electronic permittivity and Born charges in a chosen functional, on the same structure", "method": {"name": "the electrons' response, starting from the crystal as relaxed in r²SCAN+rVV10", "program": "our DFT code", "settings": {"functional": "pbesol"}, "run_in": "PBEsol", "as_run": ["Our DFT code calculated the response to a field by perturbation theory in PBEsol, on the structure from r²SCAN+rVV10."], "by_quantity": ["birefringence: PBEsol, on the structure from r²SCAN+rVV10, of the electrons alone, at long wavelengths; in size", "electronic permittivity: PBEsol, on the structure from r²SCAN+rVV10", "refractive index: PBEsol, on the structure from r²SCAN+rVV10, of the electrons alone, at long wavelengths"], "in_general": "Perturbation theory in the chosen functional, with no U, gives the electrons' response to a uniform field, with local fields and exchange and correlation. The structure and magnetic order stay the ground state's, so a difference between functionals is the electrons' alone. Against about 20 crystals' measurements, the mean permittivity in PBEsol was typically 10% high, in r²SCAN 4% high and in HSE06 2% off, more at narrow gaps. Our DFT code, or in a repeat VASP, gives the permittivity and the Born charges, and our own scripts impose the crystal's symmetry and the charges' sum rule, and take square roots for the indices."}, "notes": ["Our DFT code calculated the response to a field by perturbation theory in PBEsol, on the structure from r²SCAN+rVV10."], "values": {"electronic_permittivity_in_PBEsol": 10.22, "refractive_index_in_PBEsol": 3.197, "birefringence_in_PBEsol": 0.256}, "structure": {"cell": {"a": 4.831, "b": 12.653, "c": 4.711}, "sites": [["In", "4c", 0, 0.0995, 0.25], ["I", "4c", 0, 0.353, 0.25]], "relaxed_in": "r²SCAN+rVV10", "starting_structure": "a measured one from the Crystallography Open Database"}, "notes_on_the_results": {"notes": ["Electronic permittivity ε∞, with the ions held: 9.46 along a, 10.10 along b and 11.10 along c, with a mean of 10.22. Well below the gap and above the vibrations, the mean gives a refractive index of 3.197, and the birefringence is 0.256.", "Born charges in e, as means over directions: In +2.55, I −2.55."]}, "run_times": {"this_calculation": ["Our DFT code, PBEsol single point (4 atoms, 160 k-points): 5 s on 4 vCPUs (Intel Xeon).", "Our DFT code, PBEsol DFPT permittivity and Born charges with their ground state (4 atoms, 160 k-points, 2,112-point non-uniform k-mesh for the field's response in a reduced basis): 5.3 min on 16 vCPUs (Intel Xeon).", "Together these used 85 vCPU-minutes."]}}